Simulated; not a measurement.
{"property": "XPS core-level shifts at a defect", "host": "silicon", "formula": "Si", "space_group": "Fd-3m", "defect": "S on a site of Si next to Zn on a site of Si", "symbol": "S_Si–Zn_Si(0)", "charge": 0, "series": ["Core-level shifts of S in silicon", "Core-level shifts of Zn in silicon", "Core-level shifts of the host's atoms around a guest on a site of Si next to Zn on a site of Si in silicon"], "method": "Every value is calculated by DFT, and not measured, in the plane-wave PAW program VASP 6.6.1. The cell has 216 sites, on a lattice from r²SCAN in our DFT code, with one mean-value k-point, a cutoff of 320 eV, a finer grid for the density than usual and the PAW files S_GW, Si_GW and Zn. The start is the lowest state of this charge in an earlier search of many sites, shapes and spins, in r²SCAN and HSE06. Its relaxation is in the meta-GGA r²SCAN, as a closed shell. That state's bonds, charges and core levels are used to choose at most three atoms, within 5.5 Å of the defect. On that structure, r²SCAN, the screened hybrid HSE06 and the GGA PBEsol give each one's binding energy as the difference of two total energies (ΔSCF), without and with a whole core hole. Its electron leaves the cell, the valence electrons relax, and the atoms and the other core electrons are held. The hole has no spin, and there is no spin–orbit coupling. Such an energy holds a constant of the PAW file, so only its shift is given, from a reference in the same supercell. Our own code aligns each cell with the perfect one by its far atoms' core levels, and takes out the potential of a charged defect's images, as Kumagai and Oba's point charges (Phys. Rev. B 89, 195205) in the crystal's calculated static permittivity. The warm-ups start from neutral atoms' density, which in a charged cell draws a harmless warning from VASP's mixer (BRMIX).", "definitions": "A positive shift is to a higher binding energy. It's that between two peaks of one sample, with one Fermi level, in the limit of few defects. A defect that moves the Fermi level also moves all the peaks together, which isn't counted. A charged defect's own potential is counted, with no screening by free carriers or by a nearby defect of the other sign. The initial-state part is from the Kohn–Sham core level in the ground state, and the screening part is the rest, which is negative where the electrons screen the hole better than at the reference. The final state is the one that an SCF with a closed shell reached, and there are no satellites, widths or intensities. Few atoms lie beside a dilute defect, so a shift doesn't show that its peak could be seen. A small v is a vacancy.", "lab_check": "This method missed its lab check, whose mark was a mean miss of 25%. On 36 shifts of a host's atom with one or two known bonds changed, r²SCAN's mean miss was 0.63 eV, or 56% of the measured shifts' mean size (59% in HSE06 and 52% in PBEsol). Of the 34 that were measured at 0.3 eV or more, it gave 33 the right sign and 1 almost no shift, but it gave the smaller shift of Si–H in silicon the wrong sign. All are lines of O, C, Si, Ge or As, so no metal's line was checked, and none was measured at a lone defect in a bulk crystal. They are of the same bond at a surface, at an interface or in a film, where its strain, screening and charge differ. Our shift was too large in 13 of the 14 where our defect was charged (mostly O–H), and too small in 15 of the 22 where it was neutral. On 6 shifts between two forms of a guest, mostly in heavily doped or implanted samples, r²SCAN's mean miss was 2.55 eV (89%), with every sign right. Most of that miss is from two shifts in SiO₂ between forms of opposite charge, which it made about 2.5 times too large.", "known_error": "In our tests in r²SCAN, a cell about twice as large moved 35 shifts at 16 charged defects by a mean 0.02 eV (1.5% of their mean size) and at most 0.08, and 12 shifts at 6 neutral ones by a mean 0.04 eV (6%) and at most 0.15, at a deep defect in silicon. A cutoff of 600 eV with harder PAW files for the light elements moved 20 shifts by a mean 0.01 eV (0.7%). Like atoms' core levels in the perfect cells differ by up to 0.04 eV, and mostly by under 0.01, so a shift of under 0.1 eV means little. Searching 61 defects again, with three times the random moves, found a lower state at 7 of their 183 stable charges (4%).", "notes": ["With one k-point, atoms that should be alike beside a deep defect in silicon can differ in their places and shifts, and the most shifted of them is the one given. ", "In our tests on a few gas molecules, the frozen core of this PAW file for S made S 2p shifts about 6% larger than all-electron ΔSCF's in PySCF.", "In our tests on a few gas molecules, the frozen core of this PAW file for Si made Si 2p shifts about 10% larger than all-electron ΔSCF's in PySCF with bonds to F or Cl, and about 20% with bonds to O."], "lines": [{"line": "S 2p", "atom": "S1", "which": "the defect's own S", "neighbours_in_r²SCAN": "3 Si at 2.34 Å and 1 Zn at 2.61 Å", "against": "the line of S_Si(0) in the same crystal", "note": "With the hole in the reference the far atoms feel only part of the charge that they do of a hole in the perfect crystal (66% in r²SCAN, 72% in HSE06 and 60% in PBEsol). So some charge may have fallen towards that hole, or another final state may lie close by, and this shift is less sure.", "shift_eV": {"r²SCAN": 0.53, "HSE06": 0.58, "PBEsol": 0.45}, "agreement_between_methods": "The three methods agree on the sign. They span 0.13 eV, or 25% of their mean size.", "parts_in_r²SCAN_eV": {"initial_state": 0.23, "screening": 0.3}, "alignment_and_images_included_in_r²SCAN_eV": -0.04, "reference_sites_in_r²SCAN": [{"neighbours": "4 Si at 2.39 to 2.49 Å"}]}, {"line": "Zn 2p", "atom": "Zn2", "which": "the defect's own Zn", "neighbours_in_r²SCAN": "3 Si at 2.34 Å and 1 S at 2.61 Å", "against": "the line of Zn_Si(-2) in the same crystal", "shift_eV": {"r²SCAN": 1.05, "HSE06": 1.08, "PBEsol": 0.93}, "agreement_between_methods": "The three methods agree on the sign. They span 0.15 eV, or 15% of their mean size.", "parts_in_r²SCAN_eV": {"initial_state": 0.64, "screening": 0.41}, "alignment_and_images_included_in_r²SCAN_eV": 0.43, "reference_sites_in_r²SCAN": [{"neighbours": "4 Si at 2.34 Å"}]}, {"line": "Si 2p", "atom": "Si8", "which": "the Si whose bonds the defect changes most, or one of several such, which is on or near a site of its own, 2.3 Å from the nearest part of the defect", "neighbours_in_r²SCAN": "1 S at 2.34 Å and 3 Si at 2.35 to 2.37 Å", "against": "the line of Si in the perfect crystal", "note": "With the hole the lowest empty level lies only 0.12 eV in PBEsol above the highest filled one, at this k-point, and the far atoms feel only part of the charge that they do of a hole in the perfect crystal (71% in PBEsol). So some charge may have fallen towards that hole, or another final state may lie close by, and this shift is less sure.", "shift_eV": {"r²SCAN": 1.02, "HSE06": 1.1, "PBEsol": 0.9}, "agreement_between_methods": "The three methods agree on the sign. They span 0.20 eV, or 20% of their mean size.", "parts_in_r²SCAN_eV": {"initial_state": 1.05, "screening": -0.03}, "alignment_and_images_included_in_r²SCAN_eV": -0.02, "reference_sites_in_r²SCAN": [{"neighbours": "4 Si at 2.36 Å"}]}], "structure_in_r²SCAN": {"shape": "One S lies on a 4-fold site of Si, with 3 Si at 2.34 Å and 1 Zn at 2.61 Å. One Zn lies on a 4-fold site of Si, with 3 Si at 2.34 Å and 1 S at 2.61 Å. Those two atoms are 2.61 Å apart.", "largest_force_eV_per_Å": 0.04, "triplet_above_the_closed_shell_at_this_structure_and_k_point_eV": 0.85, "nearest_and_most_shifted_atoms": {"columns": "atom, x, y and z (Å from the defect's middle), and initial-state shift (eV; S 2p, Si 2p and Zn 2p) from its own site in the perfect crystal, or for one of the defect's own atoms from its reference", "rows": ["S1 -0.752 0.753 0.752 +0.23", "Zn2 0.753 -0.753 -0.752 +0.64", "Si3 2.050 -2.043 0.700 -0.73", "Si4 -0.699 -2.043 -2.050 -0.73", "Si5 2.047 0.702 -2.047 -0.70", "Si6 -2.062 -0.683 2.062 +1.03", "Si7 -2.059 2.064 -0.685 +1.05", "Si8 0.685 2.065 2.059 +1.05", "Si9 3.403 -3.401 -0.663 -0.18", "Si10 3.402 -0.662 -3.402 -0.18", "Si11 0.662 -3.401 -3.404 -0.18", "Si12 -3.407 3.409 0.695 +0.18", "Si13 -0.696 3.409 3.406 +0.18", "Si14 -3.408 0.697 3.408 +0.17", "Si15 -0.628 -2.047 3.369 +0.16", "Si16 -3.370 -2.047 0.627 +0.16"]}, "references": {"S_Si(0)": "One S lies on a 4-fold site of Si, with 4 Si at 2.39 to 2.49 Å.", "Zn_Si(-2)": "One Zn lies on a 4-fold site of Si, with 4 Si at 2.34 Å."}, "primitive_cell_Å": ["0.0000 2.7221 -2.7221", "-2.7221 -2.7221 0.0000", "0.0000 2.7221 2.7221"], "supercell_matrix": [[-3, -6, -3], [-3, 0, 3], [-3, 0, -3]], "nearest_image_Å": 16.3}, "run_times": ["r²SCAN relaxation in VASP, with core levels and a triplet's single point, 3 runs (216 atoms): 1,137 to 1,458 s each on 16 vCPUs (AMD EPYC).", "r²SCAN relaxation of the perfect cell in VASP, with core levels (216 atoms): 389 s on 16 vCPUs (AMD EPYC).", "r²SCAN single point in VASP, and its Bader charges in critic2 (216 atoms): 1,097 s on 16 vCPUs (AMD EPYC).", "r²SCAN single points without a core hole and with each, in VASP, from a semilocal warm-up, 4 runs (216 atoms): 480 to 3,602 s each on 16 vCPUs (AMD EPYC).", "HSE06 single point without a core hole, in VASP, from a semilocal warm-up, 4 runs (216 atoms): 999 to 1,263 s each on 16 vCPUs (AMD EPYC, Intel Xeon).", "HSE06 single point with a core hole, in VASP, from a semilocal warm-up, 6 runs (216 atoms): 831 to 1,701 s each on 16 vCPUs (AMD EPYC, Intel Xeon).", "PBEsol single points without a core hole and with each, in VASP, from a semilocal warm-up, 4 runs (216 atoms): 338 to 1,632 s each on 16 vCPUs (AMD EPYC, Intel Xeon).", "PBEsol single point without a core hole, in VASP, from a semilocal warm-up (216 atoms): 176 s on 16 vCPUs (AMD EPYC)."]}